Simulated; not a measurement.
{"formula": "Ca3Ag2Sn", "space_group": "P4/mmm", "property": "relaxed structure and formation energy", "method": {"name": "r²SCAN", "program": "dft", "known_error": "On alloys and other crystals with few anions or none in our tests, it missed measured formation enthalpies by 0.05 eV per atom and volumes by 1.5% on average. Its competing phases and elements may have used any of our builds. Put on one zero, their energies agreed within 0.13 meV per atom in nine of ten, but about one magnetic run in fifty ended in another state."}, "notes": ["A learned potential took the relaxation's first steps, and DFT finished it. No distortion of lower symmetry was looked for, except any that an order of spins or orbitals brings, so the crystal may be unstable against one.", "The values with spin–orbit coupling rest on a further run, with no atom moved. All the others leave it out.", "The hull is built from a list of measured and predicted phases of these elements, in the same method. Most of those were relaxed by a learned potential and then loosely by DFT, which in a few left the potential's cell as it was.", "In our tests the cohesive energies of 22 transition metals missed by 0.4 eV per atom on average, and a compound carries its elements' errors in proportion.", "The states at the Fermi level are averaged over about 0.1 eV.", "A label such as Ca1 counts that element's sites, in the structure's order.", "The formation energy is relative to fcc Ca, fcc Ag and grey Sn.", "r²SCAN puts grey tin, the reference for Sn, about 0.1 eV per atom too far below white tin, the metal (against the real difference in Mehl et al., arXiv:2010.07168). So a metal's formation energy can be about 0.1 eV too high for each Sn atom, as our fit to measured intermetallics also finds, with a wide scatter. That changes its energy above the hull only where elemental Sn is a competing phase."], "caution": "Some of these results are doubtful; see the notes after them.", "values": {"formation_energy_eV_per_atom": -0.433, "energy_above_hull_meV_per_atom": 90, "cohesive_energy_eV_per_atom": 2.97, "band_gap_eV": 0.0, "states_at_fermi_level_per_eV_per_atom": 0.51, "unenhanced_sommerfeld_coefficient_mJ_per_K2_per_mol_of_atoms": 1.19, "density_g_per_cm3": 4.84, "volume_Å3_per_atom": 26.0, "magnetic_order": "none", "formation_energy_with_spin_orbit_eV_per_atom": -0.433, "band_gap_with_spin_orbit_eV": 0.0, "states_at_fermi_level_with_spin_orbit_per_eV_per_atom": 0.52, "dimensions_of_bonding": 3, "is_polar": false, "nearest_neighbours_Å": {"Ca–Ag": 3.19, "Ca–Sn": 3.31}, "neighbours": {"Ca1": "8 Ag at 3.19 Å and 6 Ca (4 at 3.68 and 2 at 3.71 Å)", "Ca2": "4 Ag at 3.20 Å, 4 Sn at 3.31 Å and 5 Ca (4 at 3.68 and 1 at 3.71 Å)", "Ag": "8 Ca (4 at 3.19 and 4 at 3.20 Å) and 5 Ag (4 at 3.68 and 1 at 3.69 Å)", "Sn": "8 Ca at 3.31 Å"}, "shortest_distances_of_other_pairs_Å": {"Sn–Sn": 3.68, "Ag–Sn": 3.9}, "lowest_mixture_of_other_formulas": [{"formula": "CaAg2", "space_group": "Imma", "share_of_atoms": 0.5, "formation_energy_eV_per_atom": -0.28, "structure_is_from": "the Materials Project"}, {"formula": "Ca2Sn", "space_group": "Pnma", "share_of_atoms": 0.5, "formation_energy_eV_per_atom": -0.766, "structure_is_from": "the Materials Project"}], "energy_above_that_mixture_meV_per_atom": 90}, "structure": {"cell": {"a": 3.684, "c": 11.495}, "sites": [["Ca", "1a", 0, 0, 0], ["Ca", "2g", 0, 0, 0.3224], ["Ag", "2h", 0.5, 0.5, 0.1607], ["Sn", "1d", 0.5, 0.5, 0.5]], "relaxed_in": "r²SCAN", "before_relaxation": {"source": "a calculated one from the Alexandria database", "space_group": "P4/mmm", "cell": {"a": 3.716, "c": 11.491}, "sites": [["Ca", "1a", 0, 0, 0], ["Ca", "2g", 0, 0, 0.3225], ["Ag", "2h", 0.5, 0.5, 0.1606], ["Sn", "1d", 0.5, 0.5, 0.5]]}}, "notes_on_the_results": {"notes": ["Another structure of this formula, one from Alexandria in space group P-3m1, lies 51 meV per atom below the crystal. That structure has a formation energy of −0.484 eV per atom and 26.2 Å³ per atom, and is listed with 12 atoms in its primitive cell. On its own mesh of k-points, that structure's gap is zero in r²SCAN.", "No lower state came from starting with parallel or opposed spins."]}, "run_times": {"relaxation_and_ground_state": ["The learned potential PET-MAD, first guess at the structure, which DFT may not use (6 atoms): 12 s on 4 vCPUs (AMD EPYC).", "r²SCAN single point, 13 runs: from 6 s (6 atoms, 200 k-points, light settings) to 31 s (6 atoms, 64 k-points, spin-polarised) on 4 vCPUs (Intel Xeon), summing to 3.6 min.", "r²SCAN single point (12 atoms, 128 k-points, spin-polarised, light settings): 12 s on 16 vCPUs (Intel Xeon).", "r²SCAN relaxation (6 atoms, 256 k-points, 5 steps): 35 s on 4 vCPUs (Intel Xeon).", "r²SCAN relaxation (6 atoms, 588 k-points, 4 steps): 9 s on 16 vCPUs (AMD EPYC).", "r²SCAN single point with band energies (6 atoms, 288 k-points, bands at 149 k-points): 26 s on 4 vCPUs (Intel Xeon).", "r²SCAN single point with density of states (6 atoms, 128 k-points, 1,024-point k-mesh for the density of states): 15 s on 4 vCPUs (Intel Xeon).", "r²SCAN+SOC single point with density of states (6 atoms, 128 k-points, 1,024-point k-mesh for the density of states): 11 s on 16 vCPUs (AMD EPYC).", "Together these used 29 vCPU-minutes."]}}